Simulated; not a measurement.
{"property": "formation energy and charge levels of a defect in a 2D semiconductor or insulator", "host": "monolayer ZrSe₂ (1T)", "formula": "ZrSe2", "defect": "an interstitial of Se inside the layer", "symbol": "Se_i", "series": ["Interstitials in monolayer ZrSe₂, with what is put in changing", "Monolayers with Se as an interstitial, with the host changing"], "method": "Plane-wave PAW DFT, on a free-standing monolayer that repeats only in its plane, with no symmetry and no vibrations. r²SCAN+rVV10 made 86 rough relaxations in a cell of 36 sites at one k-point, from different sites, remade bonds, random moves and net spins, and from the lowest neutral shapes among 120 relaxations in the learned potential PET-MAD and in another. r²SCAN+rVV10 relaxed the lowest few at each charge in the main cell of 108 sites at Γ, and HSE06, which has no dispersion here, relaxed the lowest few of those, and each charge's shape at the next. r²SCAN+rVV10 also tried HSE06's lowest. rev-vdW-DF2 relaxed only r²SCAN+rVV10's lowest, or failing that HSE06's. Each of these three functionals has its own lattice, which is held. Forces were brought under 0.025 eV/Å. The charges from −2 to +2 were tried. The screened hybrid is a single point on HSE06's structure. It is r²SCAN with a share of exact exchange that follows the sheet's calculated screening, from 7% at short range to 100% at long range. Spin–orbit coupling is only in the values that name it, which are single points with any moment along the normal. Each listed charge's lowest state in the main cell was tested by the DFT code's search for lower electronic states. A charged cell is corrected to a lone defect by our own form of the dielectric-slab correction (after Komsa and others, Phys. Rev. X 4, 031044), with r²SCAN+rVV10's static polarisabilities and the far atoms' potentials.", "no_result": "r²SCAN+rVV10 held a neutral interstitial only in the small cell, and in HSE06 it came out of the layer or displaced another atom. Only the lowest shapes were tried in HSE06, which may hold a higher one. Where it ended: One Se lies 0.65 Å outwards and 1.19 Å sideways from a site of Se, with 1 Se at 2.35 Å and 2 Zr at 2.73 and 2.75 Å. From it, that site's other neighbours are 1 Zr at 4.16 Å. One Se lies 0.65 Å outwards and 1.19 Å sideways from a site of Se, with 1 Se at 2.35 Å and 2 Zr at 2.73 and 2.75 Å. The sheet bends by 0.3 Å across the cell.", "run_times": ["r²SCAN+rVV10 single point (36 atoms): 15 s on 4 vCPUs (AMD EPYC).", "r²SCAN+rVV10 rough relaxations of the search, up to eight in turn, in the DFT code, 19 runs (37 atoms): 28 to 1,434 s each on 4 vCPUs (AMD EPYC, Intel Xeon).", "relaxations with a learned potential, and not DFT (37 atoms): 7 s on one shared H100.", "relaxations with the learned potential PET-MAD, and not DFT (37 atoms): 93 s on 16 vCPUs (AMD EPYC).", "r²SCAN+rVV10 single point, 7 runs (108 to 109 atoms): 42 to 137 s each on 16 vCPUs (AMD EPYC, Intel Xeon).", "r²SCAN+rVV10 relaxation, 13 runs (109 atoms): 131 to 588 s each on 16 vCPUs (AMD EPYC, AMD EPYC 9755, Intel Xeon).", "HSE06 single point (108 atoms): 16 s on one H200.", "HSE06 relaxation, 8 runs (109 atoms): 232 to 927 s each on 16 vCPUs (AMD EPYC, Intel Xeon).", "HSE06 relaxation, 8 runs (109 atoms): 12 to 26 s each on one H200.", "r²SCAN+rVV10 search for a lower electronic state in the DFT code, 6 runs (109 atoms): 218 to 953 s each on 16 vCPUs (AMD EPYC, Intel Xeon).", "HSE06 search for a lower electronic state in the DFT code, 3 runs (109 atoms): 36 to 57 s each on one H200.", "HSE06 relaxation (109 atoms): 22 s on one H100.", "HSE06 search for a lower electronic state in the DFT code, in which at least one calculation stopped for want of memory, 2 runs (109 atoms): 1,324 to 2,434 s each on 16 vCPUs (AMD EPYC, Intel Xeon).", "HSE06 search for a lower electronic state in the DFT code, 2 runs (109 atoms): 671 to 678 s each on 60 vCPUs (AMD EPYC).", "screened hybrid single point (108 atoms): 32 s on one H200.", "screened hybrid single point with a search for a lower electronic state in the DFT code, 3 runs (109 atoms): 1,412 to 2,909 s each on 32 vCPUs (AMD EPYC, Intel Xeon).", "rev-vdW-DF2 single point (108 atoms): 57 s on 16 vCPUs (AMD EPYC).", "rev-vdW-DF2 relaxation with a search for a lower electronic state in the DFT code, 5 runs (109 atoms): 94 to 1,436 s each on 16 vCPUs (AMD EPYC, Intel Xeon).", "r²SCAN+rVV10 spin–orbit single point (108 atoms): 15 s on one H200.", "r²SCAN+rVV10 spin–orbit single point with a search for a lower electronic state in the DFT code, 3 runs (109 atoms): 602 to 1,232 s each on 32 vCPUs (Intel Xeon).", "HSE06 search for a lower electronic state in the DFT code (109 atoms): 1,300 s on 16 vCPUs (AMD EPYC).", "screened hybrid single point with a search for a lower electronic state in the DFT code, 2 runs (109 atoms): 53 to 133 s each on one H200.", "r²SCAN+rVV10 spin–orbit single point with a search for a lower electronic state in the DFT code, 2 runs (109 atoms): 22 to 38 s each on one H200."]}